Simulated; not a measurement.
{"formula": "LiPb2InBr6", "space_group": "R3", "property": "effective masses", "method": {"name": "r²SCAN+rVV10 without spin–orbit coupling or phonons, as the bare bands' conductivity masses, averaged over each edge's carriers at 300 K", "program": "The DFT code and BoltzTraP2 26.3.1"}, "notes": ["A carrier's mass is the harmonic mean over directions.", "The distance to the next band is the least at one k-point, among the states within 0.1 eV of the edge.", "Spin–orbit coupling on its heavy atoms can change the masses markedly.", "Coordinates of k are in the reciprocal axes of the conventional cell.", "The remaining notes are on the crystal's structure and ground state.", "Without spin–orbit coupling, the gap in r²SCAN+rVV10 of a halide of Tl or Pb is typically about 10% too narrow.", "With spin–orbit coupling a gap in r²SCAN+rVV10 is usually too narrow, so it needn't be nearer the real one than the gap without."], "caution": "Some of these results are doubtful; see the notes after them.", "structure": {"cell": {"a": 7.477, "c": 20.636}, "sites": [["Li", "3a", 0, 0, 0], ["Pb", "3a", 0, 0, 0.1912], ["Pb", "3a", 0, 0, 0.6763], ["In", "3a", 0, 0, 0.4855], ["Br", "9b", 0.0256, 0.3551, 0.5951], ["Br", "9b", 0.0553, 0.693, 0.7524]], "relaxed_in": "r²SCAN+rVV10", "starting_structure": "a calculated one from the Alexandria database"}, "values": {"electron_mass_mₑ": 0.95, "electron_masses_by_direction_mₑ": {"in the ab plane": 0.92, "along c": 1.0}, "electron_density_of_states_mass_mₑ": 1.1, "effective_density_of_conduction_states_at_300_K_per_cm3": 2.8e+19, "conduction_bottom_at": "Γ", "distance_to_the_next_conduction_band_eV": 0.09, "hole_mass_mₑ": 3.4, "hole_masses_by_direction_mₑ": {"in the ab plane": 5.3, "along c": 2.0}, "hole_density_of_states_mass_mₑ": 4.9, "effective_density_of_valence_states_at_300_K_per_cm3": 2.7e+20, "valence_top_at": "zone-boundary point k = (0, 0, 1.5)", "distance_to_the_next_valence_band_eV": 0.79}, "ground_state": {"method": "r²SCAN+rVV10", "program": "dft", "energy_above_hull_meV_per_atom": 72, "magnetic_order": "none"}, "notes_on_the_results": {"notes": ["With spin–orbit coupling the conduction bottom is at a point near k = (0, 0, 0.25), so the electrons' masses may differ from these."], "on_the_method": {"known_error": "We have no test on bands as narrow as its holes', whose masses depend strongly on the functional, and whose real carriers often hop as small polarons."}}, "run_times": {"this_property": ["r²SCAN+rVV10 single point with band energies, 3 runs (10 atoms, 3×3×3 k-mesh): from 7 s (bands at 1 k-point) to 30 s (bands at 35 k-points) on 4 vCPUs (Intel Xeon), summing to 45 s.", "r²SCAN+rVV10 single point with band energies, 4 runs (10 atoms, 3×3×3 k-mesh): from 11 s (bands at 271 k-points) to 30 s (bands at 320 k-points) on 16 vCPUs, summing to 71 s.", "BoltzTraP2, band interpolation and Boltzmann transport (10 atoms, 4 bands, 538 irreducible k-points): 18 s on 4 vCPUs (Intel Xeon).", "Together these used 23 vCPU-minutes."]}}